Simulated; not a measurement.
{"formula": "IrPtZn2", "space_group": "P4/mmm", "property": "electric field gradients and quadrupole couplings", "method": {"name": "r²SCAN", "program": "dft", "known_error": "These runs use's own PAW data, which differ from the ground state's."}, "notes": ["The gradients are for atoms at rest. Vzz is the tensor's principal value of largest size. A coupling is the size of eQVzz/h, for the isotope's tabulated quadrupole moment Q (Stone, IAEA, INDC(NDS)-0833, 2021).", "Spin–orbit coupling is left out, which can move the gradients at and beside Ir and Pt. In our tests it moved some heavy elements' by next to nothing, and Bi's in Bi₂Se₃ by over half.", "We haven't compared a gradient at Pt with measurement, so the known error doesn't cover it."], "caution": "Some of these results are doubtful; see the notes after them.", "structure": {"cell": {"a": 3.034, "c": 5.988}, "sites": [["Ir", "1a", 0, 0, 0], ["Pt", "1b", 0, 0, 0.5], ["Zn", "2h", 0.5, 0.5, 0.2435]], "relaxed_in": "r²SCAN", "starting_structure": "a calculated one from the Alexandria database"}, "values": {"sites": {"Ir": {"Vzz_1e21_V_per_m2": 4.74, "asymmetry": 0.0, "Vzz_axis": "along c", "isotope": "191Ir", "quadrupole_coupling_size_MHz": 93.6, "highest_NQR_line_MHz": 46.8}, "Pt": {"Vzz_1e21_V_per_m2": -6.79, "asymmetry": 0.0}, "Zn": {"Vzz_1e21_V_per_m2": 0.52, "asymmetry": 0.0, "isotope": "67Zn", "quadrupole_coupling_size_MHz": 1.53, "highest_NQR_line_MHz": 0.459}}}, "ground_state": {"method": "r²SCAN", "program": "dft", "energy_above_hull_meV_per_atom": 21, "magnetic_order": "none"}, "notes_on_the_results": {"notes": ["By Löwdin's projections in the DFT code, Ir's d orbitals hold 8.51 electrons, and dxy + dx²−y² − (dxz + dyz)/2 − dz² is −0.01, with z along the axis of Vzz. These counts move charge from anions to cations, so they compare only between sites with like neighbours, and to about 0.03 electron. A positive imbalance makes Vzz more positive, but uneven p orbitals, which aren't counted, often outweigh it.", "The gradient at Pt is what is left of large parts that cancel.", "The gradient at Ir is less sure than the known error says.", "At Pt and Zn, a coarser mesh of k-points may change the gradient by up to a quarter, or by 0.04 × 10²¹ V/m² where it is small."]}, "run_times": {"this_property": ["r²SCAN single point with electric field gradients (4 atoms, 17,576 k-points): 1.7 min on 4 vCPUs (Intel Xeon).", "r²SCAN single point with electric field gradients on a coarser k-mesh as a check (4 atoms, 7,056 k-points): 34 s on 4 vCPUs (Intel Xeon).", "r²SCAN single point (4 atoms, 3,872 k-points): 30 s on 4 vCPUs (Intel Xeon).", "Together these used 11 vCPU-minutes."]}}